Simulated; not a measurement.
{"formula": "Tl2InVF6", "space_group": "P-1", "property": "refractive index and optical absorption", "method": {"name": "r²SCAN+U by independent particles, moved to HSE06's gap, without excitons, local fields, phonons or spin–orbit coupling", "program": "dft", "known_error": "We have no test on magnets, and in our tests on 54 other crystals with direct gaps over 1.2 eV, it missed the refractive index measured below the gap by 3% on average."}, "notes": ["In a magnet one shift for all transitions is crude, and those within an ion's own shell, which colour many such crystals, are missing. If p, d or f levels of Tl form a band edge, spin–orbit coupling mixes them, which can brighten a weak or forbidden transition, though not one that parity forbids, and can shrink the spread between polarisations.", "The onsets share the error of HSE06's gap. In our tests on 44 magnetic insulators of 3d metals, HSE06 missed the measured gap, mostly an edge of absorption, by 0.7 eV on average, and was usually too wide.", "Coordinates of k are in the reciprocal axes of the conventional cell.", "The remaining notes are on the crystal's structure and ground state.", "In our tests on five chlorides and bromides, the gap in r²SCAN with a U was up to 1.5 eV too narrow. We have tested no fluoride, whose gap may be several eV too narrow.", "r²SCAN+U can choose the wrong magnetic order, or give one to a crystal that really has none."], "caution": "Some of these results are doubtful; see the notes after them.", "structure": {"cell": {"a": 6.025, "b": 6.056, "c": 6.508, "alpha": 64.27, "beta": 63.91, "gamma": 60.8}, "sites": [["Tl", "2i", 0.2483, 0.249, 0.269], ["In", "1a", 0, 0, 0], ["V", "1h", 0.5, 0.5, 0.5], ["F", "2i", 0.2284, 0.3325, 0.6502], ["F", "2i", 0.2487, 0.7911, 0.6341], ["F", "2i", 0.3722, 0.6815, 0.2247]], "relaxed_in": "r²SCAN+U (U = 1 eV on V)", "starting_structure": "a calculated one from the Alexandria database"}, "values": {"refractive_index_at_long_wavelengths": 1.85, "electronic_permittivity": 3.42, "refractive_index_at_589_nm": 1.9, "refractive_index_at_589_nm_by_polarisation": {"at 52° from c": 1.85, "at 58° from a": 1.91, "at 36° from b": 1.92}, "birefringence_at_long_wavelengths": 0.056, "birefringence_at_589_nm": 0.067, "abbe_number": 24, "onset_of_direct_absorption_at_1_per_μm_eV": 4.05, "onset_above_band_gap_eV": 0.74, "onset_of_direct_absorption_at_10_per_μm_eV": 5.14, "direct_absorption_at_589_nm_per_μm": 0, "efficiency_of_an_ideal_solar_cell_0.5_μm_thick_by_direct_absorption_percent": 0.4}, "ground_state": {"method": "r²SCAN+U", "program": "dft", "energy_above_hull_meV_per_atom": 46, "magnetic_order": "ferromagnetic", "kind_of_order_is_decided_in_this_method": false}, "notes_on_the_results": {"notes": ["Every transition is moved up by 1.61 eV, which makes the least direct gap 3.43 eV, as in HSE06. The band gap in HSE06 is 3.31 eV, and without phonons nothing is absorbed between the two.", "The transition across r²SCAN+U's least direct gap, at a point near k = (0.38, 0.43, 0.6), is forbidden or nearly so: its Kane energy 2|p|²/m is under 0.01 eV. The first transition at that point whose mean Kane energy is 1 eV or more lies 2.00 eV higher.", "Direct absorption that is under 1 per μm, but can still matter in a thick piece, begins at the least direct gap of 3.43 eV.", "Some polarisation reaches 1 per μm at 3.44 eV, but from 3.53 to 4.01 eV none does, and only at 4.18 eV do they all. The first polarisation lies at 37° from b and the last at 44° from b, 81° apart. In between, the strongest absorption falls back to 0.00 per μm, at 3.78 eV.", "Up to 10 eV, the mean ε₂, smoothed by 0.1 eV, has peaks of 0.41 at 4.4 eV, 4.9 at 5.5 eV and 3.2 at 7.0 eV.", "A weaker band lies below the main absorption, and the onset at 1 per μm may be either's.", "The remaining notes are on the crystal's structure and ground state.", "The magnetic order is undecided, since the lowest states are too close to rank with confidence.", "The gap depends on the order: in r²SCAN+U and on the same k-points, another state, with opposed spins and no net moment, has a gap that is 0.06 eV wider."]}, "run_times": {"this_property": ["HSE06 single point with band energies (10 atoms, 48 k-points, bands at 9 k-points, spin-polarised): 94 s on 16 vCPUs (Intel Xeon).", "r²SCAN+U single point with independent-particle optics (10 atoms, 6×6×6 k-mesh, 89 bands, k·p interpolation between the k-points, spin-polarised): 34 s on 16 vCPUs (AMD EPYC).", "r²SCAN+U single point with independent-particle optics (10 atoms, 6×6×6 k-mesh, 1 k-point for the optics, 21 empty bands, spin-polarised): 70 s on 16 vCPUs (Intel Xeon).", "Together these used 53 vCPU-minutes."]}}